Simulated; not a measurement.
{"formula": "Ca2LaAg2", "space_group": "P4/mbm", "property": "optical response and colour of a metal", "method": {"name": "r²SCAN", "program": "dft", "known_error": "In our tests on 21 metals, its reflectance near 633 nm missed the measured one by 4 percentage points in the median, but by 19 to 28 in copper, TiN and AuAl₂, and in an earlier test by 38 in VN."}, "notes": ["The spectrum is that of independent particles, without local fields or spin–orbit coupling. The free electrons' damping isn't calculated, but taken as 0.1 eV. The transitions between bands are smeared by 0.1 eV, and their lifetimes, which would smooth peaks and dips, are left out.", "A reflectance is a flat surface's at normal incidence, and the colour is that of its mirror reflection in daylight. They and ε are means over polarisations. The film is free-standing and has that mean ε, and the sunlight is AM1.5G. The sphere is far smaller than the wavelength, and a value for a range is a mean over photon energy.", "r²SCAN puts the filled d bands of Ag too high, so any transitions from them begin too low, in a true metal by some tenths of an eV. r²SCAN misplaces the f levels of La, so the transitions from or to them are unreliable.", "The lowest plasmon is taken as the first energy at which ε₁ rises through zero with an ε₂ under 2, or under 5 if that zero is sharp. The strongest peak of energy loss can lie far higher. Over 8 eV ε₁ often grazes zero, so the plasmon can be many eV wide, and another zero could have counted. Its energy hasn't been tested against measurement."], "structure": {"cell": {"a": 8.009, "c": 4.586}, "sites": [["Ca", "4g", 0.1653, 0.6653, 0], ["La", "2b", 0, 0, 0.5], ["Ag", "4h", 0.376, 0.876, 0.5]], "relaxed_in": "r²SCAN", "starting_structure": "a calculated one from the Alexandria database"}, "values": {"unscreened_plasma_energy_of_free_electrons_eV": 2.65, "least_unscreened_plasma_energy_over_polarisations_eV": 2.18, "polarisation_of_plasmon_and_onset": "along c", "lowest_plasmon_eV": 9.3, "interband_onset_eV": null, "reflectance_percent": {"450 nm": 58, "550 nm": 58, "633 nm": 59, "650 nm": 58}, "permittivity_at_633_nm": {"ε1": -6.5, "ε2": 14}, "interband_ε2": {"0.5 eV": 68, "0.75 eV": 43, "1 eV": 38, "1.25 eV": 24, "1.5 eV": 17, "2 eV": 13, "3 eV": 4.8, "5 eV": 3.7}, "plasmonic_quality_−ε1/ε2_at_633_nm": 0.47, "colour_CIELAB": {"L*": 81, "a*": 0, "b*": 0, "C*": 1}, "sunlight_absorbed_by_an_opaque_piece_percent": 37, "daylight_through_a_10_nm_film_percent": 36, "width_of_hyperbolic_range_eV": 0.0, "absorption_of_a_small_sphere_in_water_um2_per_um3": {"400 to 700 nm": 33, "700 to 1350 nm": 6.5}, "mean_interband_ε2_from_800_to_2500_nm": 36}, "ground_state": {"method": "r²SCAN", "program": "dft", "energy_above_hull_meV_per_atom": 36, "magnetic_order": "none"}, "notes_on_the_results": {"notes": ["The free electrons' plasma energy is 2.65 eV (2.2 across c and 3.4 along c). The plasmon is given for light polarised along c, where the crystal conducts best. That polarisation's ε₁ first rises through zero at 3.56 eV, but with an ε₂ of 2.8 that is too damped to count as a plasmon. With such a loss a zero counts only if its width is under a fifth of its energy, and this one's width is 0.96 eV. The lowest zero that is sharp, or has little loss, is the plasmon at 9.30 eV.", "Up to 8 eV, the mean ε₂ of the transitions between bands has a local peak of 4.7 at 6.5 eV. For light polarised along c, the ε₂ of the transitions between bands is already over 1 at 0.3 eV, the lowest energy that is looked at, so no onset is given. A clear window, in which it stays under 1 just above the plasmon, is looked for only where the plasmon lies under 5 eV.", "At 633 nm, depending on the polarisation, it reflects 60% across c and 56% along c, a contrast of 4 points.", "Between 0.5 and 5 eV, a small sphere of it in water absorbs with its most prominent peak at 3.57 eV, where its cross-section for each volume is 95 μm² per μm³ and ε is −2.9 + 3.2i for the polarisation that absorbs most. The sphere's plasmon needs ε₁ near −3.5 and a small ε₂.", "From 5.28 eV to 6.43 eV, ε₁ is negative for one polarisation and positive for another, and that is the widest of several such stretches. But to count as hyperbolic it has to be larger in size than ε₂ in both, and no such range is 0.05 eV wide. Within that stretch it comes nearest at 5.84 eV, where ε is −0.51 + 3.7i across c and 1.4 + 3.8i along c."]}, "run_times": {"this_property": ["r²SCAN single point with independent-particle optics (10 atoms, 192 k-points, 96-point k-mesh for the optics, 194 bands, k·p interpolation between the k-points): 95 s on 4 vCPUs (AMD EPYC)."]}}